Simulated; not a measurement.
{"formula": "Zr2Ga", "space_group": "I4/mcm", "property": "vacancy", "of": {"defect": "Ga vacancy", "charge": 0}, "method": {"name": "r²SCAN supercell, relaxed in a fixed cell", "program": "dft", "known_error": "In 25 pure metals the vacancy's energy was 0.3 eV from the measured one on average and up to 1.1 eV off; no alloy or metallic compound was checked, and of magnetic compounds only two oxides, whose O vacancies were 0.3 and 0.9 eV too high."}, "notes": ["It is in a supercell of 48 atoms that repeats every 10.9 Å.", "In the compound the chemical potential of Ga is at most its element's, and wherever it is lower, the vacancy costs less by as much."], "caution": "The crystal's structure or ground state is in some doubt; see the notes after the results.", "values": {"formation_energy_with_its_atom_put_in_its_element_eV": 2.68, "the_same_with_no_atom_moved_eV": 2.72, "element_as": "α-Ga (space group Cmce)", "change_of_net_moment_muB": 0.0}, "structure": {"cell": {"a": 6.7, "c": 5.441}, "sites": [["Zr", "8h", 0.154, 0.654, 0], ["Ga", "4a", 0, 0, 0.25]], "relaxed_in": "r²SCAN", "starting_structure": "a measured one from the Crystallography Open Database"}, "ground_state": {"method": "r²SCAN", "program": "dft", "energy_above_hull_meV_per_atom": 0, "magnetic_order": "none"}, "notes_on_the_results": {"notes": ["Relaxing moves the nearest atoms: 2 Ga by 0.05 Å outwards; 8 Zr by 0.02 Å inwards.", "A learned potential (PET-OMat) gave DFT its first guess, and found no other low minimum by pushing the atoms around this vacancy.", "The remaining notes are on the crystal's structure and ground state.", "Learned potentials relaxed some other structures of this formula and put them higher, and DFT didn't calculate them, so one may still be lower."]}, "run_times": {"this_property": ["The learned potential PET-OMat, relaxations of a supercell with a vacancy (47 atoms, 1 defect position): 24 s on 16 vCPUs (AMD EPYC).", "r²SCAN relaxation in a fixed cell, 2 runs (3×3×3 k-mesh): 27 s (47 atoms, 4 steps) and 32 s (48 atoms, 5 steps) on 16 vCPUs (AMD EPYC).", "r²SCAN single point, 4 runs (47 atoms): from 18 s (3×3×3 k-mesh) to 62 s (3×3×3 k-mesh, spin-polarised) on 16 vCPUs (AMD EPYC), summing to 3.3 min.", "r²SCAN single point, 2 runs (6 atoms): 6 s (6×6×6 k-mesh) and 16 s (1,536 k-points) on 4 vCPUs (AMD EPYC).", "Together these used 76 vCPU-minutes.", "Its runs, timed or not, include those on the perfect crystal, but not any shared ones behind its element's energy."]}}